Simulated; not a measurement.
{"formula": "CaCr2Al20", "space_group": "Fd-3m", "property": "surface energy and work function", "of": {"face": "(1 1 1)", "terminations": ["Ca, with 3 Al at 0.56 Å beneath it as cut", "3 Al, with 3 Al at 0.24 Å and 6 Al at 0.97 Å beneath it as cut"]}, "method": {"name": "r²SCAN on a slab", "program": "dft", "known_error": "In our r²SCAN tests on four faces of Fe and Ni, work functions were 0.25 to 1.0 eV too low, and Fe's mean surface energy matched measurement; other magnets' are untested."}, "notes": ["The slab was started in the crystal's magnetic order, and no other was tried at the face.", "The surface stress is rough: in our test on one face of a metal, it went from 0.8 to 1.9 N/m with the mesh and the thickness.", "The moments are sizes, for each element's outermost atoms, however deep those lie. Each is within a sphere whose radius is about 0.4 of its atom's shortest bond, so a change in that bond at the face changes the value by that alone.", "The cut breaks 33.5 Al–Al (2.70 to 3.08 Å), 11.2 Ca–Al (3.11 to 3.20 Å) and 3.3 Cr–Al (2.55 Å) bonds per nm², for the two new faces together.", "The slab's two sides differ, so its energy and stress are their means, and any pair of numbers is in the order of the terminations.", "The slab is bare and stoichiometric. A learned potential (PET-OMat) chose its cut and starting positions, from which r²SCAN relaxed it, with its middle held. A reconstruction may have been missed, and no other thickness was tried.", "The remaining notes are on the crystal's structure and ground state.", "r²SCAN puts the magnetic metals Cr, Fe and Co too low in energy beside many of their compounds, so one that has been made can seem unstable, most of all where that element is among its competing phases.", "r²SCAN can give a metal moments that are too large, or that the real one lacks, and can choose the wrong order."], "structure": {"origin_choice": 2, "cell": {"a": 14.382}, "sites": [["Ca", "8a", 0.125, 0.125, 0.125], ["Cr", "16d", 0.5, 0.5, 0.5], ["Al", "16c", 0, 0, 0], ["Al", "48f", 0.4884, 0.125, 0.125], ["Al", "96g", 0.0584, 0.0584, 0.3262]], "relaxed_in": "r²SCAN", "starting_structure": "a calculated one from the Materials Project", "slab": {"atoms": 92, "thickness_A": 16.6, "surface_cell": {"a": 10.17, "b": 10.17, "gamma": 120.0}}}, "values": {"mean_surface_energy_J_per_m2": 0.97, "work_function_eV": [3.76, 4.4], "mean_tensile_surface_stress_averaged_over_directions_N_per_m": 2.3, "outer_atoms_move_out_from_slab_middle_A": [{"Ca": 0.03}, {"Al": -0.01}], "moment_within_spheres_of_topmost_atoms_μB": [{"Cr": 2.94}, {"Cr": 1.59}], "their_moment_within_spheres_in_the_crystal_μB": [{"Cr": 1.71}, {"Cr": 1.71}]}, "ground_state": {"method": "r²SCAN", "program": "dft", "energy_above_hull_meV_per_atom": 6, "magnetic_order": "ferromagnetic"}, "notes_on_the_results": {"notes": ["Another cut of this face gives 1.0 J/m², as the mean of its two sides."]}, "run_times": {"this_property": ["The learned potential PET-OMat, first guess at the structure, which DFT may not use (46 atoms): 10 s on 4 vCPUs (AMD EPYC).", "The learned potential PET-OMat, screening and relaxations of candidate slabs, 5 runs: from 8 s (at most 96 atoms) to 3.4 min (at most 200 atoms, 5 faces) on 16 vCPUs, summing to 8.2 min.", "r²SCAN relaxation in a fixed cell, 7 runs (spin-polarised, cell with vacuum): from 1.7 min (92 atoms, 16 k-points, 4 steps) to 9.0 min (138 atoms, 12 k-points, 5 steps) on 16 vCPUs (AMD EPYC), summing to 28 min.", "r²SCAN single point, 9 runs (spin-polarised): from 2.2 min (92 atoms, 36 k-points, cell with vacuum) to 11 min (138 atoms, 24 k-points, cell with vacuum) on 16 vCPUs (AMD EPYC), summing to 38 min.", "r²SCAN single point (138 atoms, 24 k-points, spin-polarised, cell with vacuum): 5.8 min on 32 vCPUs (AMD EPYC).", "Together these used 23 vCPU-hours.", "These runs were for 7 cuts of its faces together."]}}